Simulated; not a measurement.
{"series": "interstitial H in a stack of Al₂O₃ on GaN(0001), by its depth at interface 2, the N face, (000-1), of GaN under Al₂O₃", "what_changes": "its depth, and with it the local bonds and strain, and the potential of any built-in field, which in a glass is an accident of this small cell", "about": "These values are gathered from the members' own records, and the series may have further members that aren't given here. A pair of members is compared in the methods that have both. The methods disagree on it if two put it in opposite orders, each by more than any stated margin, and it's otherwise too close to tell if one is within that margin. Signs are counted likewise. A percentage is null where the mean size is within the margin. Agreement between methods doesn't show that they're right.", "quantities": [{"quantity": "the formation energy of charge 0, in eV, with atoms exchanged with their elements", "methods_and_checks": ["Plane-wave PAW DFT, with waves that fade out about a cutoff of 510 eV and end at 561, the one k-point (¼, ¼, ¼) and 0.01 eV of Gaussian smearing. The meta-GGA r²SCAN and the screened hybrid HSE06 each relaxed all the atoms, at a fixed lattice. Each cell is a periodic stack of 200 to 350 atoms or so, and a charge's images are corrected for in a model of layered dielectrics. Each charge has the lowest form that a search found near that site with the charge kept at the defect. Where a level lies outside the stack's gap, one of its charges is only metastable, and may lie several eV over a form that gives its carrier to the bands. A layer's band edges are calculated apart, in the same functional on a k-mesh, and lined up by the potential at its inner atoms. They are the bulk material's, and lack a thin layer's confinement, though a monolayer's are those of the lone sheet. A crystal's have r²SCAN's shift from spin–orbit coupling, which nothing else has, and a glass's lie in the tails of its bands. Against 10 measured levels of dangling bonds at Si and SiC under SiO₂, HSE06 was 0.58 eV off on average (28% of the gap). That failed our check, as it did no better between like cases than predicting no change. On Si its +1/0 levels were on average 0.31 eV too low (28%), and its 0/−1 levels 0.13 eV too high (12%). On SiC those of a C adatom over a second-layer C, which may not be the measured centre, were 2.01 eV too high (62%). On the hollow site, which was tried afterwards, its +1/0 level was 0.43 eV too low (13%), and its 0/−1 level 0.92 eV too high (28%). Against 46 measured levels of main-group defects in bulk crystals, placed in the middle of such stacks' channels, HSE06 gave a value for 43, and was 0.13 eV off on average (7% of the gap). That missed our marks, but beat predicting no change between like cases. Against 24 measured levels of transition metals placed likewise, HSE06 was 0.18 eV off on average (13% of the gap). That passed our check. Against 9 measured levels in insulators, which are less surely assigned, HSE06 gave a value for 7, and was 0.54 eV off on average (8% of the insulator's calculated gap), mostly too low. That missed our marks, but beat predicting no change between like cases. Against 36 measured valence offsets at insulators, HSE06 was 0.73 eV off on average (36% of their size), mostly too low. That missed our marks, but beat predicting no change between like cases. HSE06's isotropic hyperfine couplings were a median of 22% from 9 measured ones. That missed our marks, but beat predicting no change between like cases. On Al₂O₃ on GaN(0001): The disorder of so small a cell leaves a built-in field of about 0.9 V/nm in the film, in HSE06, which shifts its levels with depth. The Al₂O₃ has partly ordered, following the crystal, with its O in five planes, so it is no true glass, though its band edges are taken as the glass's."], "members": [{"member": "5.1 Å into the amorphous Al₂O₃ from interface 1, the Ga face, (0001), of GaN under Al₂O₃ (started beside O263)", "note": "Its own record counts from the other face of GaN, whose edge differs by +0.11 eV in HSE06. In HSE06's charge 0 the H is no atom or hydride, but still a proton on an anion, and each electron beyond charge +1 lies on the stack's own atoms beside it.", "HSE06": 2.26, "HISS": 2.35, "r²SCAN": 2.28}, {"member": "4.6 Å into the amorphous Al₂O₃ from interface 2, the N face, (000-1), of GaN under Al₂O₃ (started beside O184)", "HSE06": 2.47, "HISS": 2.5, "r²SCAN": 2.33}, {"member": "4.6 Å into the amorphous Al₂O₃ from interface 2, the N face, (000-1), of GaN under Al₂O₃ (started beside O187)", "HSE06": 2.47, "HISS": 2.5, "r²SCAN": 2.33}, {"member": "2.0 Å into the amorphous Al₂O₃ from interface 2, the N face, (000-1), of GaN under Al₂O₃ (started beside O254)", "HSE06": 2.55, "HISS": 2.56, "r²SCAN": 2.41}, {"member": "0.8 Å into the GaN from interface 2, the N face, (000-1), of GaN under Al₂O₃ (started beside N11)", "note": "In HSE06's charge 0 the H is no atom or hydride, but still a proton on an anion, and each electron beyond charge +1 lies on the stack's own atoms beside it.", "HSE06": 2.56, "HISS": 2.58, "r²SCAN": 2.5}, {"member": "3.5 Å into the GaN from interface 2, the N face, (000-1), of GaN under Al₂O₃ (started beside N40)", "note": "In HSE06's charge 0 the H is no atom or hydride, but still a proton on an anion, and each electron beyond charge +1 lies on the stack's own atoms beside it.", "HSE06": 2.84, "HISS": 2.9, "r²SCAN": 2.77}, {"member": "5.1 Å into the GaN from interface 2, the N face, (000-1), of GaN under Al₂O₃ (started beside N71)", "HSE06": 3.0, "HISS": 3.13, "r²SCAN": 2.91}], "agreement": {"margin": 0.05, "all methods": {"on_each_member's_sign": {"agree": 7, "disagree": 0}, "on_each_pair's_order": {"agree": 17, "disagree": 0, "too_close_to_tell": 4}}, "HISS against HSE06": {"on_each_member's_sign": {"agree": 7, "disagree": 0}, "on_each_pair's_order": {"agree": 19, "disagree": 0, "too_close_to_tell": 2}, "mean_difference": 0.0529, "mean_absolute_difference_as_percent_of_the_mean_size": 2.0, "mean_absolute_difference_in_changes_between_members_as_percent_of_their_mean_size": 17.4}, "r²SCAN against HSE06": {"on_each_member's_sign": {"agree": 7, "disagree": 0}, "on_each_pair's_order": {"agree": 17, "disagree": 0, "too_close_to_tell": 4}, "mean_difference": -0.0886, "mean_absolute_difference_as_percent_of_the_mean_size": 3.6, "mean_absolute_difference_in_changes_between_members_as_percent_of_their_mean_size": 23.3}}}, {"quantity": "the level 0/−1, in eV over the valence edge of GaN", "methods_and_checks": ["Plane-wave PAW DFT, with waves that fade out about a cutoff of 510 eV and end at 561, the one k-point (¼, ¼, ¼) and 0.01 eV of Gaussian smearing. The meta-GGA r²SCAN and the screened hybrid HSE06 each relaxed all the atoms, at a fixed lattice. Each cell is a periodic stack of 200 to 350 atoms or so, and a charge's images are corrected for in a model of layered dielectrics. Each charge has the lowest form that a search found near that site with the charge kept at the defect. Where a level lies outside the stack's gap, one of its charges is only metastable, and may lie several eV over a form that gives its carrier to the bands. A layer's band edges are calculated apart, in the same functional on a k-mesh, and lined up by the potential at its inner atoms. They are the bulk material's, and lack a thin layer's confinement, though a monolayer's are those of the lone sheet. A crystal's have r²SCAN's shift from spin–orbit coupling, which nothing else has, and a glass's lie in the tails of its bands. Against 10 measured levels of dangling bonds at Si and SiC under SiO₂, HSE06 was 0.58 eV off on average (28% of the gap). That failed our check, as it did no better between like cases than predicting no change. On Si its +1/0 levels were on average 0.31 eV too low (28%), and its 0/−1 levels 0.13 eV too high (12%). On SiC those of a C adatom over a second-layer C, which may not be the measured centre, were 2.01 eV too high (62%). On the hollow site, which was tried afterwards, its +1/0 level was 0.43 eV too low (13%), and its 0/−1 level 0.92 eV too high (28%). Against 46 measured levels of main-group defects in bulk crystals, placed in the middle of such stacks' channels, HSE06 gave a value for 43, and was 0.13 eV off on average (7% of the gap). That missed our marks, but beat predicting no change between like cases. Against 24 measured levels of transition metals placed likewise, HSE06 was 0.18 eV off on average (13% of the gap). That passed our check. Against 9 measured levels in insulators, which are less surely assigned, HSE06 gave a value for 7, and was 0.54 eV off on average (8% of the insulator's calculated gap), mostly too low. That missed our marks, but beat predicting no change between like cases. Against 36 measured valence offsets at insulators, HSE06 was 0.73 eV off on average (36% of their size), mostly too low. That missed our marks, but beat predicting no change between like cases. HSE06's isotropic hyperfine couplings were a median of 22% from 9 measured ones. That missed our marks, but beat predicting no change between like cases. On Al₂O₃ on GaN(0001): The disorder of so small a cell leaves a built-in field of about 0.9 V/nm in the film, in HSE06, which shifts its levels with depth. The Al₂O₃ has partly ordered, following the crystal, with its O in five planes, so it is no true glass, though its band edges are taken as the glass's."], "members": [{"member": "in charge 0, 5.1 Å into the amorphous Al₂O₃ from interface 1, the Ga face, (0001), of GaN under Al₂O₃; in charge −1, 5.2 Å into the amorphous Al₂O₃ from interface 1, the Ga face, (0001), of GaN under Al₂O₃ (started beside O263)", "note": "In HSE06 these two charges are never the lowest together. Its own record counts from the other face of GaN, whose edge differs by +0.11 eV in HSE06. In HSE06's charge 0 the H is no atom or hydride, but still a proton on an anion, and each electron beyond charge +1 lies on the stack's own atoms beside it.", "HSE06": 1.35, "HISS": 1.59, "TASK": 0.71, "r²SCAN": 0.72}, {"member": "in charge 0, 4.6 Å into the amorphous Al₂O₃ from interface 2, the N face, (000-1), of GaN under Al₂O₃; in charge −1, 5.0 Å into the amorphous Al₂O₃ from interface 2, the N face, (000-1), of GaN under Al₂O₃ (started beside O184)", "note": "In HSE06 these two charges are never the lowest together.", "HSE06": 1.13, "HISS": 1.54, "TASK": 0.34, "r²SCAN": 0.61}, {"member": "in charge 0, 4.6 Å into the amorphous Al₂O₃ from interface 2, the N face, (000-1), of GaN under Al₂O₃; in charge −1, 5.0 Å into the amorphous Al₂O₃ from interface 2, the N face, (000-1), of GaN under Al₂O₃ (started beside O187)", "note": "In HSE06 these two charges are never the lowest together.", "HSE06": 1.13, "HISS": 1.54, "TASK": 0.34, "r²SCAN": 0.61}, {"member": "in charge 0, 2.0 Å into the amorphous Al₂O₃ from interface 2, the N face, (000-1), of GaN under Al₂O₃; in charge −1, 3.2 Å into the amorphous Al₂O₃ from interface 2, the N face, (000-1), of GaN under Al₂O₃ (started beside O254)", "note": "In HSE06 these two charges are never the lowest together.", "HSE06": 1.03, "HISS": 1.44, "TASK": 0.31, "r²SCAN": 0.5}, {"member": "in charge 0, 0.8 Å into the GaN from interface 2, the N face, (000-1), of GaN under Al₂O₃; in charge −1, 0.7 Å into the amorphous Al₂O₃ from interface 2, the N face, (000-1), of GaN under Al₂O₃ (started beside N11)", "note": "In HSE06 these two charges are never the lowest together. In HSE06's charge 0 the H is no atom or hydride, but still a proton on an anion, and each electron beyond charge +1 lies on the stack's own atoms beside it.", "HSE06": 1.32, "HISS": 1.75, "TASK": 0.55, "r²SCAN": 0.77}, {"member": "in charge 0, 3.5 Å into the GaN from interface 2, the N face, (000-1), of GaN under Al₂O₃; in charge −1, 2.2 Å into the GaN from interface 2, the N face, (000-1), of GaN under Al₂O₃ (started beside N40)", "note": "In HSE06 these two charges are never the lowest together. In HSE06's charge 0 the H is no atom or hydride, but still a proton on an anion, and each electron beyond charge +1 lies on the stack's own atoms beside it.", "HSE06": 1.84, "HISS": 2.26, "TASK": 1.2, "r²SCAN": 1.3}, {"member": "in charge 0, 5.1 Å into the GaN from interface 2, the N face, (000-1), of GaN under Al₂O₃; in charge −1, 4.9 Å into the GaN from interface 2, the N face, (000-1), of GaN under Al₂O₃ (started beside N71)", "note": "In HSE06 these two charges are never the lowest together.", "HSE06": 1.95, "HISS": 2.35, "TASK": 1.4, "r²SCAN": 1.42}], "agreement": {"margin": 0.05, "HISS against HSE06": {"on_each_member's_sign": {"agree": 7, "disagree": 0}, "on_each_pair's_order": {"agree": 17, "disagree": 0, "too_close_to_tell": 4}, "mean_difference": 0.389, "mean_absolute_difference_as_percent_of_the_mean_size": 27.9, "mean_absolute_difference_in_changes_between_members_as_percent_of_their_mean_size": 13.9}, "TASK against HSE06": {"on_each_member's_sign": {"agree": 7, "disagree": 0}, "on_each_pair's_order": {"agree": 17, "disagree": 0, "too_close_to_tell": 4}, "mean_difference": -0.7, "mean_absolute_difference_as_percent_of_the_mean_size": 50.3, "mean_absolute_difference_in_changes_between_members_as_percent_of_their_mean_size": 26.1}, "r²SCAN against HSE06": {"on_each_member's_sign": {"agree": 7, "disagree": 0}, "on_each_pair's_order": {"agree": 19, "disagree": 0, "too_close_to_tell": 2}, "mean_difference": -0.546, "mean_absolute_difference_as_percent_of_the_mean_size": 39.2, "mean_absolute_difference_in_changes_between_members_as_percent_of_their_mean_size": 9.1}}}, {"quantity": "the formation energy of charge −1, in eV, with atoms exchanged with their elements and the Fermi level at the valence edge of GaN", "methods_and_checks": ["Plane-wave PAW DFT, with waves that fade out about a cutoff of 510 eV and end at 561, the one k-point (¼, ¼, ¼) and 0.01 eV of Gaussian smearing. The meta-GGA r²SCAN and the screened hybrid HSE06 each relaxed all the atoms, at a fixed lattice. Each cell is a periodic stack of 200 to 350 atoms or so, and a charge's images are corrected for in a model of layered dielectrics. Each charge has the lowest form that a search found near that site with the charge kept at the defect. Where a level lies outside the stack's gap, one of its charges is only metastable, and may lie several eV over a form that gives its carrier to the bands. A layer's band edges are calculated apart, in the same functional on a k-mesh, and lined up by the potential at its inner atoms. They are the bulk material's, and lack a thin layer's confinement, though a monolayer's are those of the lone sheet. A crystal's have r²SCAN's shift from spin–orbit coupling, which nothing else has, and a glass's lie in the tails of its bands. Against 10 measured levels of dangling bonds at Si and SiC under SiO₂, HSE06 was 0.58 eV off on average (28% of the gap). That failed our check, as it did no better between like cases than predicting no change. On Si its +1/0 levels were on average 0.31 eV too low (28%), and its 0/−1 levels 0.13 eV too high (12%). On SiC those of a C adatom over a second-layer C, which may not be the measured centre, were 2.01 eV too high (62%). On the hollow site, which was tried afterwards, its +1/0 level was 0.43 eV too low (13%), and its 0/−1 level 0.92 eV too high (28%). Against 46 measured levels of main-group defects in bulk crystals, placed in the middle of such stacks' channels, HSE06 gave a value for 43, and was 0.13 eV off on average (7% of the gap). That missed our marks, but beat predicting no change between like cases. Against 24 measured levels of transition metals placed likewise, HSE06 was 0.18 eV off on average (13% of the gap). That passed our check. Against 9 measured levels in insulators, which are less surely assigned, HSE06 gave a value for 7, and was 0.54 eV off on average (8% of the insulator's calculated gap), mostly too low. That missed our marks, but beat predicting no change between like cases. Against 36 measured valence offsets at insulators, HSE06 was 0.73 eV off on average (36% of their size), mostly too low. That missed our marks, but beat predicting no change between like cases. HSE06's isotropic hyperfine couplings were a median of 22% from 9 measured ones. That missed our marks, but beat predicting no change between like cases. On Al₂O₃ on GaN(0001): The disorder of so small a cell leaves a built-in field of about 0.9 V/nm in the film, in HSE06, which shifts its levels with depth. The Al₂O₃ has partly ordered, following the crystal, with its O in five planes, so it is no true glass, though its band edges are taken as the glass's."], "members": [{"member": "5.2 Å into the amorphous Al₂O₃ from interface 1, the Ga face, (0001), of GaN under Al₂O₃ (started beside O263)", "note": "Its own record counts from the other face of GaN, whose edge differs by +0.11 eV in HSE06. In HSE06's charge 0 the H is no atom or hydride, but still a proton on an anion, and each electron beyond charge +1 lies on the stack's own atoms beside it.", "HSE06": 3.61, "HISS": 3.94, "r²SCAN": 3.0}, {"member": "5.0 Å into the amorphous Al₂O₃ from interface 2, the N face, (000-1), of GaN under Al₂O₃ (started beside O184)", "HSE06": 3.6, "HISS": 4.04, "r²SCAN": 2.94}, {"member": "5.0 Å into the amorphous Al₂O₃ from interface 2, the N face, (000-1), of GaN under Al₂O₃ (started beside O187)", "HSE06": 3.6, "HISS": 4.04, "r²SCAN": 2.94}, {"member": "3.2 Å into the amorphous Al₂O₃ from interface 2, the N face, (000-1), of GaN under Al₂O₃ (started beside O254)", "HSE06": 3.58, "HISS": 4.0, "r²SCAN": 2.91}, {"member": "0.7 Å into the amorphous Al₂O₃ from interface 2, the N face, (000-1), of GaN under Al₂O₃ (started beside N11)", "note": "In HSE06's charge 0 the H is no atom or hydride, but still a proton on an anion, and each electron beyond charge +1 lies on the stack's own atoms beside it.", "HSE06": 3.88, "HISS": 4.34, "r²SCAN": 3.26}, {"member": "2.2 Å into the GaN from interface 2, the N face, (000-1), of GaN under Al₂O₃ (started beside N40)", "note": "In HSE06's charge 0 the H is no atom or hydride, but still a proton on an anion, and each electron beyond charge +1 lies on the stack's own atoms beside it.", "HSE06": 4.68, "HISS": 5.16, "r²SCAN": 4.07}, {"member": "4.9 Å into the GaN from interface 2, the N face, (000-1), of GaN under Al₂O₃ (started beside N71)", "HSE06": 4.95, "HISS": 5.48, "r²SCAN": 4.32}], "agreement": {"margin": 0.05, "all methods": {"on_each_member's_sign": {"agree": 7, "disagree": 0}, "on_each_pair's_order": {"agree": 15, "disagree": 3, "too_close_to_tell": 3}}, "HISS against HSE06": {"on_each_member's_sign": {"agree": 7, "disagree": 0}, "on_each_pair's_order": {"agree": 15, "disagree": 0, "too_close_to_tell": 6}, "mean_difference": 0.443, "mean_absolute_difference_as_percent_of_the_mean_size": 11.1, "mean_absolute_difference_in_changes_between_members_as_percent_of_their_mean_size": 11.3}, "r²SCAN against HSE06": {"on_each_member's_sign": {"agree": 7, "disagree": 0}, "on_each_pair's_order": {"agree": 15, "disagree": 0, "too_close_to_tell": 6}, "mean_difference": -0.637, "mean_absolute_difference_as_percent_of_the_mean_size": 16.0, "mean_absolute_difference_in_changes_between_members_as_percent_of_their_mean_size": 4.9}}}, {"quantity": "the level +1/0, in eV over the valence edge of GaN", "methods_and_checks": ["Plane-wave PAW DFT, with waves that fade out about a cutoff of 510 eV and end at 561, the one k-point (¼, ¼, ¼) and 0.01 eV of Gaussian smearing. The meta-GGA r²SCAN and the screened hybrid HSE06 each relaxed all the atoms, at a fixed lattice. Each cell is a periodic stack of 200 to 350 atoms or so, and a charge's images are corrected for in a model of layered dielectrics. Each charge has the lowest form that a search found near that site with the charge kept at the defect. Where a level lies outside the stack's gap, one of its charges is only metastable, and may lie several eV over a form that gives its carrier to the bands. A layer's band edges are calculated apart, in the same functional on a k-mesh, and lined up by the potential at its inner atoms. They are the bulk material's, and lack a thin layer's confinement, though a monolayer's are those of the lone sheet. A crystal's have r²SCAN's shift from spin–orbit coupling, which nothing else has, and a glass's lie in the tails of its bands. Against 10 measured levels of dangling bonds at Si and SiC under SiO₂, HSE06 was 0.58 eV off on average (28% of the gap). That failed our check, as it did no better between like cases than predicting no change. On Si its +1/0 levels were on average 0.31 eV too low (28%), and its 0/−1 levels 0.13 eV too high (12%). On SiC those of a C adatom over a second-layer C, which may not be the measured centre, were 2.01 eV too high (62%). On the hollow site, which was tried afterwards, its +1/0 level was 0.43 eV too low (13%), and its 0/−1 level 0.92 eV too high (28%). Against 46 measured levels of main-group defects in bulk crystals, placed in the middle of such stacks' channels, HSE06 gave a value for 43, and was 0.13 eV off on average (7% of the gap). That missed our marks, but beat predicting no change between like cases. Against 24 measured levels of transition metals placed likewise, HSE06 was 0.18 eV off on average (13% of the gap). That passed our check. Against 9 measured levels in insulators, which are less surely assigned, HSE06 gave a value for 7, and was 0.54 eV off on average (8% of the insulator's calculated gap), mostly too low. That missed our marks, but beat predicting no change between like cases. Against 36 measured valence offsets at insulators, HSE06 was 0.73 eV off on average (36% of their size), mostly too low. That missed our marks, but beat predicting no change between like cases. HSE06's isotropic hyperfine couplings were a median of 22% from 9 measured ones. That missed our marks, but beat predicting no change between like cases. On Al₂O₃ on GaN(0001): The disorder of so small a cell leaves a built-in field of about 0.9 V/nm in the film, in HSE06, which shifts its levels with depth. The Al₂O₃ has partly ordered, following the crystal, with its O in five planes, so it is no true glass, though its band edges are taken as the glass's."], "members": [{"member": "in charge +1, 5.3 Å into the amorphous Al₂O₃ from interface 2, the N face, (000-1), of GaN under Al₂O₃; in charge 0, 5.1 Å into the amorphous Al₂O₃ from interface 1, the Ga face, (0001), of GaN under Al₂O₃ (started beside O263)", "note": "In HSE06 these two charges are never the lowest together. Its own record counts from the other face of GaN, whose edge differs by +0.11 eV in HSE06. In HSE06's charge 0 the H is no atom or hydride, but still a proton on an anion, and each electron beyond charge +1 lies on the stack's own atoms beside it.", "HSE06": 5.15, "HISS": 5.71, "TASK": 4.78, "r²SCAN": 4.45}, {"member": "in charge +1, 3.5 Å into the amorphous Al₂O₃ from interface 2, the N face, (000-1), of GaN under Al₂O₃; in charge 0, 4.6 Å into the amorphous Al₂O₃ from interface 2, the N face, (000-1), of GaN under Al₂O₃ (started beside O184)", "note": "In HSE06 these two charges are never the lowest together.", "HSE06": 4.62, "HISS": 5.15, "TASK": 4.06, "r²SCAN": 3.79}, {"member": "in charge +1, 3.5 Å into the amorphous Al₂O₃ from interface 2, the N face, (000-1), of GaN under Al₂O₃; in charge 0, 4.6 Å into the amorphous Al₂O₃ from interface 2, the N face, (000-1), of GaN under Al₂O₃ (started beside O187)", "note": "In HSE06 these two charges are never the lowest together.", "HSE06": 4.62, "HISS": 5.15, "TASK": 4.06, "r²SCAN": 3.79}, {"member": "in charge +1, 2.1 Å into the amorphous Al₂O₃ from interface 2, the N face, (000-1), of GaN under Al₂O₃; in charge 0, 2.0 Å into the amorphous Al₂O₃ from interface 2, the N face, (000-1), of GaN under Al₂O₃ (started beside O254)", "note": "In HSE06 these two charges are never the lowest together.", "HSE06": 4.17, "HISS": 4.64, "TASK": 3.71, "r²SCAN": 3.36}, {"member": "in charge +1, 0.3 Å into the GaN from interface 2, the N face, (000-1), of GaN under Al₂O₃; in charge 0, 0.8 Å into the GaN from interface 2, the N face, (000-1), of GaN under Al₂O₃ (started beside N11)", "note": "In HSE06 these two charges are never the lowest together. In HSE06's charge 0 the H is no atom or hydride, but still a proton on an anion, and each electron beyond charge +1 lies on the stack's own atoms beside it.", "HSE06": 4.55, "HISS": 5.13, "TASK": 4.21, "r²SCAN": 3.83}, {"member": "in charge +1, 2.3 Å into the GaN from interface 2, the N face, (000-1), of GaN under Al₂O₃; in charge 0, 3.5 Å into the GaN from interface 2, the N face, (000-1), of GaN under Al₂O₃ (started beside N40)", "note": "In HSE06 these two charges are never the lowest together. In HSE06's charge 0 the H is no atom or hydride, but still a proton on an anion, and each electron beyond charge +1 lies on the stack's own atoms beside it.", "HSE06": 4.18, "HISS": 4.74, "TASK": 3.99, "r²SCAN": 3.47}, {"member": "in charge +1, 5.4 Å into the GaN from interface 2, the N face, (000-1), of GaN under Al₂O₃; in charge 0, 5.1 Å into the GaN from interface 2, the N face, (000-1), of GaN under Al₂O₃ (started beside N71)", "note": "In HSE06 these two charges are never the lowest together.", "HSE06": 3.95, "HISS": 4.62, "TASK": 3.53, "r²SCAN": 3.21}], "agreement": {"margin": 0.05, "HISS against HSE06": {"on_each_member's_sign": {"agree": 7, "disagree": 0}, "on_each_pair's_order": {"agree": 16, "disagree": 0, "too_close_to_tell": 5}, "mean_difference": 0.557, "mean_absolute_difference_as_percent_of_the_mean_size": 12.5, "mean_absolute_difference_in_changes_between_members_as_percent_of_their_mean_size": 14.8}, "TASK against HSE06": {"on_each_member's_sign": {"agree": 7, "disagree": 0}, "on_each_pair's_order": {"agree": 17, "disagree": 2, "too_close_to_tell": 2}, "mean_difference": -0.414, "mean_absolute_difference_as_percent_of_the_mean_size": 9.3, "mean_absolute_difference_in_changes_between_members_as_percent_of_their_mean_size": 33.2}, "r²SCAN against HSE06": {"on_each_member's_sign": {"agree": 7, "disagree": 0}, "on_each_pair's_order": {"agree": 17, "disagree": 0, "too_close_to_tell": 4}, "mean_difference": -0.763, "mean_absolute_difference_as_percent_of_the_mean_size": 17.1, "mean_absolute_difference_in_changes_between_members_as_percent_of_their_mean_size": 14.6}}}, {"quantity": "the level +1/−1, in eV over the valence edge of GaN", "methods_and_checks": ["Plane-wave PAW DFT, with waves that fade out about a cutoff of 510 eV and end at 561, the one k-point (¼, ¼, ¼) and 0.01 eV of Gaussian smearing. The meta-GGA r²SCAN and the screened hybrid HSE06 each relaxed all the atoms, at a fixed lattice. Each cell is a periodic stack of 200 to 350 atoms or so, and a charge's images are corrected for in a model of layered dielectrics. Each charge has the lowest form that a search found near that site with the charge kept at the defect. Where a level lies outside the stack's gap, one of its charges is only metastable, and may lie several eV over a form that gives its carrier to the bands. A layer's band edges are calculated apart, in the same functional on a k-mesh, and lined up by the potential at its inner atoms. They are the bulk material's, and lack a thin layer's confinement, though a monolayer's are those of the lone sheet. A crystal's have r²SCAN's shift from spin–orbit coupling, which nothing else has, and a glass's lie in the tails of its bands. Against 10 measured levels of dangling bonds at Si and SiC under SiO₂, HSE06 was 0.58 eV off on average (28% of the gap). That failed our check, as it did no better between like cases than predicting no change. On Si its +1/0 levels were on average 0.31 eV too low (28%), and its 0/−1 levels 0.13 eV too high (12%). On SiC those of a C adatom over a second-layer C, which may not be the measured centre, were 2.01 eV too high (62%). On the hollow site, which was tried afterwards, its +1/0 level was 0.43 eV too low (13%), and its 0/−1 level 0.92 eV too high (28%). Against 46 measured levels of main-group defects in bulk crystals, placed in the middle of such stacks' channels, HSE06 gave a value for 43, and was 0.13 eV off on average (7% of the gap). That missed our marks, but beat predicting no change between like cases. Against 24 measured levels of transition metals placed likewise, HSE06 was 0.18 eV off on average (13% of the gap). That passed our check. Against 9 measured levels in insulators, which are less surely assigned, HSE06 gave a value for 7, and was 0.54 eV off on average (8% of the insulator's calculated gap), mostly too low. That missed our marks, but beat predicting no change between like cases. Against 36 measured valence offsets at insulators, HSE06 was 0.73 eV off on average (36% of their size), mostly too low. That missed our marks, but beat predicting no change between like cases. HSE06's isotropic hyperfine couplings were a median of 22% from 9 measured ones. That missed our marks, but beat predicting no change between like cases. On Al₂O₃ on GaN(0001): The disorder of so small a cell leaves a built-in field of about 0.9 V/nm in the film, in HSE06, which shifts its levels with depth. The Al₂O₃ has partly ordered, following the crystal, with its O in five planes, so it is no true glass, though its band edges are taken as the glass's."], "members": [{"member": "in charge +1, 5.3 Å into the amorphous Al₂O₃ from interface 2, the N face, (000-1), of GaN under Al₂O₃; in charge −1, 5.2 Å into the amorphous Al₂O₃ from interface 1, the Ga face, (0001), of GaN under Al₂O₃ (started beside O263)", "note": "Its own record counts from the other face of GaN, whose edge differs by +0.11 eV in HSE06. In HSE06's charge 0 the H is no atom or hydride, but still a proton on an anion, and each electron beyond charge +1 lies on the stack's own atoms beside it.", "HSE06": 3.25, "HISS": 3.65, "TASK": 2.75, "r²SCAN": 2.58}, {"member": "in charge +1, 3.5 Å into the amorphous Al₂O₃ from interface 2, the N face, (000-1), of GaN under Al₂O₃; in charge −1, 5.0 Å into the amorphous Al₂O₃ from interface 2, the N face, (000-1), of GaN under Al₂O₃ (started beside O184)", "HSE06": 2.87, "HISS": 3.34, "TASK": 2.2, "r²SCAN": 2.2}, {"member": "in charge +1, 3.5 Å into the amorphous Al₂O₃ from interface 2, the N face, (000-1), of GaN under Al₂O₃; in charge −1, 5.0 Å into the amorphous Al₂O₃ from interface 2, the N face, (000-1), of GaN under Al₂O₃ (started beside O187)", "HSE06": 2.87, "HISS": 3.34, "TASK": 2.2, "r²SCAN": 2.2}, {"member": "in charge +1, 2.1 Å into the amorphous Al₂O₃ from interface 2, the N face, (000-1), of GaN under Al₂O₃; in charge −1, 3.2 Å into the amorphous Al₂O₃ from interface 2, the N face, (000-1), of GaN under Al₂O₃ (started beside O254)", "HSE06": 2.6, "HISS": 3.04, "TASK": 2.01, "r²SCAN": 1.93}, {"member": "in charge +1, 0.3 Å into the GaN from interface 2, the N face, (000-1), of GaN under Al₂O₃; in charge −1, 0.7 Å into the amorphous Al₂O₃ from interface 2, the N face, (000-1), of GaN under Al₂O₃ (started beside N11)", "note": "In HSE06's charge 0 the H is no atom or hydride, but still a proton on an anion, and each electron beyond charge +1 lies on the stack's own atoms beside it.", "HSE06": 2.93, "HISS": 3.44, "TASK": 2.38, "r²SCAN": 2.3}, {"member": "in charge +1, 2.3 Å into the GaN from interface 2, the N face, (000-1), of GaN under Al₂O₃; in charge −1, 2.2 Å into the GaN from interface 2, the N face, (000-1), of GaN under Al₂O₃ (started beside N40)", "note": "In HSE06's charge 0 the H is no atom or hydride, but still a proton on an anion, and each electron beyond charge +1 lies on the stack's own atoms beside it.", "HSE06": 3.01, "HISS": 3.5, "TASK": 2.6, "r²SCAN": 2.39}, {"member": "in charge +1, 5.4 Å into the GaN from interface 2, the N face, (000-1), of GaN under Al₂O₃; in charge −1, 4.9 Å into the GaN from interface 2, the N face, (000-1), of GaN under Al₂O₃ (started beside N71)", "HSE06": 2.95, "HISS": 3.48, "TASK": 2.46, "r²SCAN": 2.32}], "agreement": {"margin": 0.05, "HISS against HSE06": {"on_each_member's_sign": {"agree": 7, "disagree": 0}, "on_each_pair's_order": {"agree": 18, "disagree": 0, "too_close_to_tell": 3}, "mean_difference": 0.473, "mean_absolute_difference_as_percent_of_the_mean_size": 16.2, "mean_absolute_difference_in_changes_between_members_as_percent_of_their_mean_size": 23.8}, "TASK against HSE06": {"on_each_member's_sign": {"agree": 7, "disagree": 0}, "on_each_pair's_order": {"agree": 19, "disagree": 0, "too_close_to_tell": 2}, "mean_difference": -0.554, "mean_absolute_difference_as_percent_of_the_mean_size": 18.9, "mean_absolute_difference_in_changes_between_members_as_percent_of_their_mean_size": 53.2}, "r²SCAN against HSE06": {"on_each_member's_sign": {"agree": 7, "disagree": 0}, "on_each_pair's_order": {"agree": 19, "disagree": 0, "too_close_to_tell": 2}, "mean_difference": -0.651, "mean_absolute_difference_as_percent_of_the_mean_size": 22.3, "mean_absolute_difference_in_changes_between_members_as_percent_of_their_mean_size": 11.7}}}, {"quantity": "the formation energy of charge +1, in eV, with atoms exchanged with their elements and the Fermi level at the valence edge of GaN", "methods_and_checks": ["Plane-wave PAW DFT, with waves that fade out about a cutoff of 510 eV and end at 561, the one k-point (¼, ¼, ¼) and 0.01 eV of Gaussian smearing. The meta-GGA r²SCAN and the screened hybrid HSE06 each relaxed all the atoms, at a fixed lattice. Each cell is a periodic stack of 200 to 350 atoms or so, and a charge's images are corrected for in a model of layered dielectrics. Each charge has the lowest form that a search found near that site with the charge kept at the defect. Where a level lies outside the stack's gap, one of its charges is only metastable, and may lie several eV over a form that gives its carrier to the bands. A layer's band edges are calculated apart, in the same functional on a k-mesh, and lined up by the potential at its inner atoms. They are the bulk material's, and lack a thin layer's confinement, though a monolayer's are those of the lone sheet. A crystal's have r²SCAN's shift from spin–orbit coupling, which nothing else has, and a glass's lie in the tails of its bands. Against 10 measured levels of dangling bonds at Si and SiC under SiO₂, HSE06 was 0.58 eV off on average (28% of the gap). That failed our check, as it did no better between like cases than predicting no change. On Si its +1/0 levels were on average 0.31 eV too low (28%), and its 0/−1 levels 0.13 eV too high (12%). On SiC those of a C adatom over a second-layer C, which may not be the measured centre, were 2.01 eV too high (62%). On the hollow site, which was tried afterwards, its +1/0 level was 0.43 eV too low (13%), and its 0/−1 level 0.92 eV too high (28%). Against 46 measured levels of main-group defects in bulk crystals, placed in the middle of such stacks' channels, HSE06 gave a value for 43, and was 0.13 eV off on average (7% of the gap). That missed our marks, but beat predicting no change between like cases. Against 24 measured levels of transition metals placed likewise, HSE06 was 0.18 eV off on average (13% of the gap). That passed our check. Against 9 measured levels in insulators, which are less surely assigned, HSE06 gave a value for 7, and was 0.54 eV off on average (8% of the insulator's calculated gap), mostly too low. That missed our marks, but beat predicting no change between like cases. Against 36 measured valence offsets at insulators, HSE06 was 0.73 eV off on average (36% of their size), mostly too low. That missed our marks, but beat predicting no change between like cases. HSE06's isotropic hyperfine couplings were a median of 22% from 9 measured ones. That missed our marks, but beat predicting no change between like cases. On Al₂O₃ on GaN(0001): The disorder of so small a cell leaves a built-in field of about 0.9 V/nm in the film, in HSE06, which shifts its levels with depth. The Al₂O₃ has partly ordered, following the crystal, with its O in five planes, so it is no true glass, though its band edges are taken as the glass's."], "members": [{"member": "5.3 Å into the amorphous Al₂O₃ from interface 2, the N face, (000-1), of GaN under Al₂O₃ (started beside O263)", "note": "Its own record counts from the other face of GaN, whose edge differs by +0.11 eV in HSE06. In HSE06's charge 0 the H is no atom or hydride, but still a proton on an anion, and each electron beyond charge +1 lies on the stack's own atoms beside it.", "HSE06": -2.89, "HISS": -3.35, "r²SCAN": -2.16}, {"member": "3.5 Å into the amorphous Al₂O₃ from interface 2, the N face, (000-1), of GaN under Al₂O₃ (started beside O184)", "HSE06": -2.15, "HISS": -2.65, "r²SCAN": -1.46}, {"member": "3.5 Å into the amorphous Al₂O₃ from interface 2, the N face, (000-1), of GaN under Al₂O₃ (started beside O187)", "HSE06": -2.15, "HISS": -2.65, "r²SCAN": -1.46}, {"member": "2.1 Å into the amorphous Al₂O₃ from interface 2, the N face, (000-1), of GaN under Al₂O₃ (started beside O254)", "HSE06": -1.62, "HISS": -2.08, "r²SCAN": -0.94}, {"member": "0.3 Å into the GaN from interface 2, the N face, (000-1), of GaN under Al₂O₃ (started beside N11)", "note": "In HSE06's charge 0 the H is no atom or hydride, but still a proton on an anion, and each electron beyond charge +1 lies on the stack's own atoms beside it.", "HSE06": -1.98, "HISS": -2.55, "r²SCAN": -1.33}, {"member": "2.3 Å into the GaN from interface 2, the N face, (000-1), of GaN under Al₂O₃ (started beside N40)", "note": "In HSE06's charge 0 the H is no atom or hydride, but still a proton on an anion, and each electron beyond charge +1 lies on the stack's own atoms beside it.", "HSE06": -1.34, "HISS": -1.84, "r²SCAN": -0.7}, {"member": "5.4 Å into the GaN from interface 2, the N face, (000-1), of GaN under Al₂O₃ (started beside N71)", "HSE06": -0.95, "HISS": -1.49, "r²SCAN": -0.31}], "agreement": {"margin": 0.05, "all methods": {"on_each_member's_sign": {"agree": 7, "disagree": 0}, "on_each_pair's_order": {"agree": 20, "disagree": 0, "too_close_to_tell": 1}}, "HISS against HSE06": {"on_each_member's_sign": {"agree": 7, "disagree": 0}, "on_each_pair's_order": {"agree": 20, "disagree": 0, "too_close_to_tell": 1}, "mean_difference": -0.504, "mean_absolute_difference_as_percent_of_the_mean_size": 27.0, "mean_absolute_difference_in_changes_between_members_as_percent_of_their_mean_size": 6.1}, "r²SCAN against HSE06": {"on_each_member's_sign": {"agree": 7, "disagree": 0}, "on_each_pair's_order": {"agree": 20, "disagree": 0, "too_close_to_tell": 1}, "mean_difference": 0.674, "mean_absolute_difference_as_percent_of_the_mean_size": 36.1, "mean_absolute_difference_in_changes_between_members_as_percent_of_their_mean_size": 5.1}}}]}